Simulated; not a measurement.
{"property": "capture of carriers at a defect's level", "host": "wurtzite AlN", "formula": "AlN", "space_group": "P6_3mc", "defect": "Si on a site of Al next to Ti on a site of Al", "symbol": "Si_Al–Ti_Al", "level": "(0/-1)", "series": ["Capture at the levels of Si_Al–Ti_Al in wurtzite AlN", "Capture at the (0/-1) level of Si_Al in wurtzite AlN, alone and with a neighbouring defect", "Capture at the (0/-1) level of Ti_Al in wurtzite AlN, alone and with a neighbouring defect"], "method": "Every value is calculated by DFT, and not measured, in our plane-wave PAW DFT code. Each is under its method's name: the screened hybrid HSE06; DD-r²SCAN, which is r²SCAN with a share of 1/ε∞ = 0.236 of unscreened exact exchange; the middle-range hybrid HISS; or plain r²SCAN, whose gap is too narrow. The cell has 160 sites, on r²SCAN's lattice, with one mean-value k-point and smooth cutoffs centred on 480 eV (HSE06 and HISS) and 510 eV (DD-r²SCAN and r²SCAN). Each charge's start came from a search of many sites, shapes and spins in r²SCAN and HSE06, on an earlier build. HSE06 relaxed those starts. To find two states that a downhill path joins, one charge's structure is then given the other charge and relaxed. Each method relaxed both states at those spins, and followed each along the line through the minima, with closed shells kept unpolarised. Lower electronic states were searched for at both minima's structures, and not at the other points. The points take a looser SCF tolerance than the default, which moved a test's energy by under 0.2 meV. Where the carrier leaves its orbital on the defect, the difference of the two curves is extended as a straight line. Levels have Kumagai and Oba's correction (Phys. Rev. B 89, 195205), and count from that method's own band edges. The ions beyond the cell are added, as a second vibration that a point charge displaces, to the relaxation energies, Huang–Rhys factors, light, barriers and cross-sections. Cross-sections follow Alkauskas, Yan and Van de Walle (Phys. Rev. B 90, 075202), on each method's anharmonic curves. All take HSE06's electron–phonon coupling with the bands within 26 meV of the edge, uncorrected for the cell's charge, and a point charge's Sommerfeld factor at HSE06's harmonic mean mass. That analysis is by our own code. There is no spin–orbit coupling, dispersion term, vibrational entropy or narrowing of the gap by vibrations.", "lab_check": {"result": "This kind missed most of the marks that were set before it was compared with measurements. Only its levels passed. The figures are HSE06's, mostly for Si, Ge and GaN, and no gate oxide or silicon nitride was checked.", "levels": "Passed in HSE06 and DD-r²SCAN, and missed in the other two. 55 of 57 were found, and missed by 0.13 eV on average (10% of the gap), and by up to 0.67. DD-r²SCAN's missed by 0.13, HISS's by 0.18 and r²SCAN's by 0.28. Differences within a host missed by 0.14 eV, which is 90% of their mean size, though those over 0.2 eV had the right sign in 93% of pairs. The only three in oxides (Ga₂O₃ and ZnO) were all about 0.4 eV too shallow (34 to 71% of their depth). HSE06's gaps of GaN and AlN are 8% too narrow, and the other hybrids' 5 to 16% too wide. Oxides' gaps may be further off.", "relaxation_energies": "Missed. 20 were too large by 0.17 eV on average (53% of the measured mean), as an offset and not a factor, and the other hybrids' were larger still. In GaN about 0.07 eV of that comes from how the measured ones are defined. Changes within a host were good to 28%, and those over 0.1 eV had the right sign in 96% of pairs. Ten phonon energies were 37% too low, largely as they leave out the ions beyond the cell.", "light": "Missed. All 16 energies were too low, by 0.45 eV on average (17%; DD-r²SCAN's missed by 12% and HISS's by 11%) and by up to 1.3 in ZnO, though changes over 0.2 eV within a host all had the right sign. Ten widths in GaN were within 11% on average, but their order was unreliable.", "cross_sections": "Missed badly. 30 of 44 got a value. The 16 that release under three times their relaxation energy were off by a median factor of 10, and by up to 10⁵. The other 14 were off by a median factor of about 6,000, and by up to 10¹⁰ or more, nearly all too low, as were all 7 at attractive centres.", "barriers": "Missed. The cross-sections' own had a value for only 11, which missed by 0.02 eV on average, or as much as their size. Of the 16 classical barriers on the curves, 8 were under 0.1 eV, and the rest were 0.12 to 2.3 eV. So a high barrier or a small cross-section here doesn't show that the real capture is slow."}, "known_error": "A random sample, of 69 levels of 25 defects, was repeated in HSE06 in a cell about twice as large, at one k-point. In gaps over 2 eV the levels moved by 0.3% of the gap on average, the relaxation energies by 1.5% of their mean and the barriers by 5% of theirs. In narrower gaps those were 1.3%, 7% and 27%, the last mostly in a few cases. Cross-sections typically moved under twofold, but at worst by over 10⁵ (in Ge). By the later, fuller set of those repeats, about one in nine distances between the minima, and one in seven Huang–Rhys factors, moved by 10% or more. Searching 26 crossings in all coordinates changed their barriers by about 20% of their mean, and lowered 5 by over 0.1 eV. In a small cell, VASP's HSE06 repeated 172 sums of the two relaxation energies to 0.3% of their mean in the wider gaps, and to 0.5% in the narrower. In one more it ended in another electronic state, and was 55% higher. A barrier that rests on an extended curve is rough. Searching 61 defects again, with three times the random moves, found a lower state at 7 of their 183 stable charges (4%).", "definitions": "Q is the mass-weighted distance along the straight line from the higher charge's minimum (x = 0) to the lower's (x = 1). A charge's relaxation energy is its energy at the other's structure above its own minimum. Its phonon energy is from the cell's curvature along Q about that minimum, and its Huang–Rhys factor counts the phonons in its relaxation. A barrier on the curves is the least classical energy at which the two states meet, with the carrier at its band's edge. Tunnelling or a crossing off the line can make a real activation energy far lower, and a repulsive centre's field adds to it. Marcus's is (released − λ)²/4λ, for the mean relaxation energy λ, where the two are within twofold. A capture is inverted if it releases more than the final charge's relaxation energy. Light's energies are vertical ones, between the level and that band's edge. They're given where they lie in the gap and both charges keep the carrier on the defect, and don't show that it glows. A width is at half height, for a Gaussian. It takes one vibration along the line for all those in the cell, and so is narrower than they would give wherever soft and stiff ones both take part. A cross-section is for direct capture by many phonons alone, into one final structure, and is the coefficient over √(3kT/m), with the density-of-states mass. It leaves out capture through excited or hydrogen-like states, other vibrations, Auger capture and light, so a real one can be far larger. The carrier is taken to be in its band, though many oxides trap holes by themselves. A host's atom between the sites, with an empty site beside it, has sometimes just swung aside by about 1 Å, with its bonds whole. A small v is a vacancy.", "notes_with_values_in_HSE06_unless_they_name_another_method": ["Some of these results are doubtful; see the notes after them."], "band_gap_eV": {"HSE06": 5.59, "DD-r²SCAN": 6.65, "HISS": 6.62, "r²SCAN": 4.91}, "level_above_valence_band_eV": {"HSE06": 5.5, "DD-r²SCAN": 6.07, "HISS": 6.18, "r²SCAN": 4.83}, "distance_between_the_minima_u½Å": {"HSE06": 1.87, "DD-r²SCAN": 1.98, "HISS": 1.96, "r²SCAN": 1.83}, "longest_move_of_an_atom_Å": {"HSE06": 0.16, "DD-r²SCAN": 0.17, "HISS": 0.17, "r²SCAN": 0.16}, "part_of_each_relaxation_energy_from_ions_beyond_the_cell_eV": 0.2, "states": [{"charge": 0, "net_spin_μB": 2, "structure_in_HSE06": "One Si lies on a 4-fold site of Al, with 4 N at 1.72 to 1.79 Å. One Ti lies on a 4-fold site of Al, with 4 N at 2.06 to 2.18 Å. Those two atoms are 3.17 Å apart.", "relaxation_energy_eV": {"HSE06": 0.91, "DD-r²SCAN": 1.05, "HISS": 1.13, "r²SCAN": 0.85}, "phonon_energy_meV": {"HSE06": 46, "DD-r²SCAN": 48, "HISS": 49, "r²SCAN": 47}, "Huang_Rhys_factor": {"HSE06": 17.0, "DD-r²SCAN": 20.0, "HISS": 21.0, "r²SCAN": 16.0}}, {"charge": -1, "net_spin_μB": 3, "structure_in_HSE06": "One Si lies on a 4-fold site of Al, with 4 N at 1.68 to 1.79 Å. One Ti lies on a 4-fold site of Al, with 4 N at 2.07 to 2.24 Å. Those two atoms are 3.21 Å apart.", "relaxation_energy_eV": {"HSE06": 0.74, "DD-r²SCAN": 0.9, "HISS": 0.89, "r²SCAN": 0.75}, "phonon_energy_meV": {"HSE06": 42, "DD-r²SCAN": 45, "HISS": 45, "r²SCAN": 43}, "Huang_Rhys_factor": {"HSE06": 15.0, "DD-r²SCAN": 17.0, "HISS": 17.0, "r²SCAN": 15.0}}], "electron_capture": {"reaction": "Si_Al–Ti_Al(0) + e⁻ → Si_Al–Ti_Al(-1)", "centre": "neutral", "energy_released_eV": {"HSE06": 0.09, "DD-r²SCAN": 0.57, "HISS": 0.44, "r²SCAN": 0.07}, "barrier_on_the_curves_eV": {"DD-r²SCAN": 0.05, "HISS": 0.09}, "Marcus's_barrier_eV": {"HSE06": 0.16, "DD-r²SCAN": 0.04, "HISS": 0.08, "r²SCAN": 0.17}, "absorbed_light_that_frees_the_carrier_eV": {"HSE06": 1.01, "DD-r²SCAN": 1.62, "HISS": 1.57, "r²SCAN": 0.92}, "direct_multiphonon_cross_section_at_300_K_cm²": {"HSE06": 1.6e-17, "DD-r²SCAN": 5.5e-15, "HISS": 1.2e-15, "r²SCAN": 1.2e-17}, "its_range_among_the_hybrids_in_decades": 2.5, "in_HSE06": {"coupling_eV_per_u½Å": 0.067, "coupling_taken_at": "Si_Al–Ti_Al(-1)", "Sommerfeld_factor_at_300_K": 1.0, "coefficient_at_300_K_cm³_per_s": 3.4e-10, "cross_section_cm²": {"150 K": 1.1e-18, "450 K": 6.6e-17}, "its_activation_energy_near_300_K_eV": 0.1}}, "hole_capture": {"reaction": "Si_Al–Ti_Al(-1) + h⁺ → Si_Al–Ti_Al(0)", "centre": "attractive", "energy_released_eV": {"HSE06": 5.5, "DD-r²SCAN": 6.07, "HISS": 6.18, "r²SCAN": 4.83}, "barrier_rests_on_an_extended_curve_in": "DD-r²SCAN, HISS and r²SCAN", "barrier_on_the_curves_eV": {"HSE06": "over 2.5", "DD-r²SCAN": "over 2.5", "HISS": "over 2.5", "r²SCAN": "over 2.5"}, "Marcus's_barrier_eV": {"HSE06": "over 2.5", "DD-r²SCAN": "over 2.5", "HISS": "over 2.5", "r²SCAN": "over 2.5"}, "emitted_light_eV": {"HSE06": 4.59, "DD-r²SCAN": 5.02, "HISS": 5.05, "r²SCAN": 3.98}, "its_width_at_0_K_eV": {"HSE06": 0.47}, "doubts_on_the_cross_section": "In HSE06 the capture releases over three times its relaxation energy, where one vibration gives far too little, and other routes usually take over. An attractive centre often captures much faster through its hydrogen-like states.", "direct_multiphonon_cross_section_at_300_K_cm²": {"HSE06": "under 1e-24", "DD-r²SCAN": "under 1e-24", "HISS": "under 1e-24", "r²SCAN": "under 1e-24"}, "in_HSE06": {"coupling_eV_per_u½Å": 0.0077, "coupling_taken_at": "Si_Al–Ti_Al(0)", "Sommerfeld_factor_at_300_K": 16.0}}, "agreement_between_methods": {"the_level_lies": {"in the gap's upper half": "HSE06, DD-r²SCAN, HISS and r²SCAN"}, "the_lower_barrier_on_the_curves_is": {"the electron's": "HSE06, DD-r²SCAN, HISS and r²SCAN"}, "the_electron's_capture_is": {"not inverted": "HSE06, DD-r²SCAN, HISS and r²SCAN"}, "the_hole's_capture_is": {"inverted": "HSE06, DD-r²SCAN, HISS and r²SCAN"}, "range_of_λ_among_the_hybrids_as_percent_of_its_mean": 19}, "atoms_in_HSE06": {"orbital_that_takes_the_carrier": "By Löwdin's projections at x = 0.5 and one k-point, which can make like atoms differ, it has 48% on Ti1 (mostly d), 10% on Al1 (mostly p) and 8% on Al3 (mostly p), and 4% on the half of the atoms that is furthest from the defect.", "bonds_and_near_distances_that_change_most_Å_from_0_to_-1": ["Ti1–Al1 3.15 → 2.87", "N5–Ti1 2.056 → 2.152", "N9–Al1 1.876 → 1.965", "Al3–N10 1.883 → 1.954", "N7–Ti1 2.183 → 2.238", "N8–Al4 1.900 → 1.848", "N1–Si1 1.716 → 1.679"], "columns": "atom | place at x = 0, in Å from the defect's middle | move to x = 1, in Å | moments at x = 0 and 1, in μB | Bader charges likewise", "nearest_atoms": ["Si1 | 0.79 1.37 0.10 | 0.04 0.02 0.00 | 0.02 0.04 | 3.13 3.13", "Ti1 | -0.79 -1.37 -0.10 | -0.14 0.08 0.01 | 1.51 1.76 | 1.48 1.18", "N1 | -0.68 0.71 -0.51 | 0.08 0.06 -0.04 | 0.05 0.10 | -2.41 -2.51", "N2 | 0.82 3.06 -0.46 | 0.03 0.02 0.00 | 0.00 0.00 | -2.46 -2.47", "N3 | 0.79 1.33 1.88 | 0.01 0.00 0.00 | 0.00 0.00 | -2.46 -2.47", "N4 | 2.23 0.48 -0.46 | 0.03 0.01 0.00 | 0.00 0.00 | -2.46 -2.47", "N5 | 0.94 -2.39 -0.55 | -0.05 0.03 0.02 | 0.04 0.03 | -2.38 -2.41", "N6 | -2.52 -2.40 -0.55 | -0.03 -0.09 -0.05 | 0.04 0.08 | -2.39 -2.45", "N7 | -0.78 -1.38 2.08 | 0.02 -0.01 0.06 | 0.04 0.06 | -2.41 -2.44", "Al1 | -2.33 1.37 0.10 | 0.02 -0.15 0.01 | 0.02 0.17 | 2.48 2.41", "Al2 | 2.34 -1.40 0.10 | -0.03 0.01 0.00 | 0.01 0.02 | 2.48 2.48", "Al3 | -3.92 -1.40 0.10 | 0.10 0.05 0.01 | 0.01 0.12 | 2.48 2.46", "N8 | -3.86 0.41 -0.49 | -0.09 0.04 -0.03 | 0.00 0.08 | -2.48 -2.54", "N9 | -2.35 3.15 -0.50 | 0.00 -0.06 0.02 | 0.00 0.00 | -2.48 -2.48", "N10 | -5.47 -2.28 -0.49 | 0.03 0.02 0.01 | 0.00 0.00 | -2.48 -2.48", "Al4 | -5.43 1.31 0.09 | -0.03 0.01 0.00 | 0.00 0.01 | 2.48 2.48"]}, "curves_in_HSE06": {"columns": "x | Q in u½Å | the cell's energy in eV above its own minimum, of Si_Al–Ti_Al(0) | of Si_Al–Ti_Al(-1). Brackets mark a point that the curve leaves out, as one charge's electrons are changing their state there or before it, and a dash one that wasn't obtained.", "points": ["-1.68 | -3.13 | 2.597 | –", "-1.23 | -2.31 | 1.402 | –", "-0.81 | -1.52 | 0.602 | (1.403)", "-0.40 | -0.74 | 0.143 | 0.908", "0.00 | 0.00 | 0.000 | 0.545", "0.25 | 0.47 | 0.056 | 0.341", "0.50 | 0.93 | 0.220 | 0.165", "0.75 | 1.40 | 0.461 | 0.044", "1.00 | 1.87 | 0.715 | 0.000", "1.45 | 2.71 | 1.377 | 0.168", "1.84 | 3.44 | 2.284 | 0.622", "2.24 | 4.18 | 3.565 | 1.418", "2.64 | 4.93 | 5.282 | 2.619"]}, "host_crystal": {"primitive_cell_Å": ["3.1071 0.0000 0.0000", "-1.5536 2.6908 0.0000", "0.0000 0.0000 4.9789"], "supercell_matrix": [[-4, 0, 0], [1, -2, 2], [2, 5, 0]], "nearest_image_Å": 12.4, "means_over_directions_in_r²SCAN": {"optical_permittivity": 4.24, "static_permittivity": 8.23, "mean_longitudinal_optical_phonon_meV": 113}, "masses_of_one_band_and_valley_in_HSE06": {"electron": {"density_of_states": 0.3, "harmonic_mean": 0.3}, "hole": {"density_of_states": 1.6, "harmonic_mean": 0.64}}}, "notes_on_the_results": {"notes_with_values_in_HSE06_unless_they_name_another_method": ["In DD-r²SCAN, HISS and r²SCAN the carrier changes its orbital on the defect between the minima. The curves keep to one orbital, so barriers beyond that change are less sure."]}, "run_times": ["HSE06 relaxation and search for lower electronic states in our DFT code, 3 runs (160 atoms): 26 to 38 s each on one H100.", "HSE06 in our DFT code: both charges' relaxations, the points of both curves, and the searches for lower electronic states (160 atoms): 229 s on one H100.", "HSE06 relaxation of the perfect supercell, and band edges in the primitive cell, in our DFT code (160 atoms): 16 s on one H200.", "HSE06 electron–phonon couplings with the band edges in our DFT code (160 atoms): 124 s on one H100.", "DD-r²SCAN in our DFT code: both charges' relaxations, the points of both curves, and the searches for lower electronic states (160 atoms): 313 s on one H100.", "DD-r²SCAN relaxation of the perfect supercell, and band edges in the primitive cell, in our DFT code (160 atoms): 17 s on one H200.", "HISS in our DFT code: both charges' relaxations, the points of both curves, and the searches for lower electronic states (160 atoms): 319 s on one H100.", "HISS relaxation of the perfect supercell, and band edges in the primitive cell, in our DFT code (160 atoms): 34 s on one H200.", "r²SCAN in our DFT code: both charges' relaxations, the points of both curves, and the searches for lower electronic states (160 atoms): 629 s on 32 vCPUs (Intel Xeon 6975P-C).", "r²SCAN relaxation of the perfect supercell, and band edges in the primitive cell, in our DFT code (160 atoms): 12 s on one H200."]}